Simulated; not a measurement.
{"material": "amorphous SiO₂/largely crystalline HfO₂ with an oxide layer of 75% Mo and 25% Ba", "family": "dipole layers between amorphous silica and largely crystalline hafnia", "design": {"dopant": "Mo", "codopant": "Ba", "share": 25}, "added_cations_1e14_per_cm2": {"Ba": 1.81, "Mo": 5.44}, "method": "Learned potentials made this structure. NEP89 quenched the two films, and PET-MAD relaxed them, and then, with every mass set to 25 u, melted the middle of the stack at 5000 K, held it at 3200 K for 4.5 ps, cooled it to 1400 K in 9 ps and then to 100 K, and relaxed it. r²SCAN at 500 eV (PAW, Γ point, dipole correction) then relaxed it for up to 12 steps, towards 0.12 eV/Å. Atoms tagged 0 stayed where the potentials put them, and those tagged 2 moved as one body. The undoped stacks' and crystalline oxides' values were calculated beforehand in the DFT code, with the same PAW files. A threshold shift is the vacuum step of a blank, which is the same stack with a layer of HfO₂, less this stack's.", "check_against_measurements": "This method missed its check: for six elements, differences between mean shifts were 0.32 V off, where 0.25 was allowed and predicting no change gives 0.44. That supports a large change's direction, and not its size. The other quantities are unchecked. No measured shift was compared for Ba. No measured shift was compared for Mo.", "limits": "There is no silicon channel, gate metal or fixed charge, and the layer was put at the interface by hand. The potentials have no explicit long-range electrostatics. PET-MAD's energies favour large dipoles more than r²SCAN's do, so it probably exaggerates differences between layers. The slab's free faces can set its gap. The melt's height is fixed by an assumed volume for each oxide, which the added thickness mostly repeats.", "note": "This is one small glass. Its step scatters from glass to glass by 0.6 to 1.2 V, depending on the layer, so only the mean of many is a prediction. A state's shares are as the DFT code divides it among the atoms, and another division would give other shares.", "zero_of_the_shifts": "The blank only adds HfO₂ to HfO₂, which should shift nothing, yet its vacuum step lies 0.26 ± 0.05 V from that of the stack with no layer, for an unknown cause. So the zero of these shifts is unsure by about that much, and those from the blank were mostly more negative than the measured ones.", "threshold_shift_of_all_cells_V": {"mean": -0.727, "standard_error": 0.089, "cells": 125, "mean_from_the_stack_with_no_layer": -0.458}, "r2SCAN": {"vacuum_step_hafnia_less_silica_eV": -0.147, "slab_gap_eV": 2.707, "highest_filled_state_shares": {"Si": 0.02, "O": 0.95, "Hf": 0.02, "Mo": 0.01, "Ba": 0.01}, "lowest_empty_state_shares": {"Si": 0.01, "O": 0.41, "Hf": 0.01, "Mo": 0.57, "Ba": 0.0}, "threshold_shift_V": -1.393, "largest_force_left_eV_per_angstrom": 0.078, "dopants": {"Ba": {"effective_coordination_number": 5.53, "oxygen_bond_angstrom": 2.717, "share_of_its_oxygens_on_Si": 0.62, "share_of_its_oxygens_on_Hf": 0.0}, "Mo": {"effective_coordination_number": 3.96, "oxygen_bond_angstrom": 1.786, "share_of_its_oxygens_on_Si": 0.29, "share_of_its_oxygens_on_Hf": 0.25}}, "Si_O_Si_bridges": 43, "oxygens_on_one_Si": 10, "O_O_bonds": 0}, "structure_from_the_learned_potentials": {"cell_angstrom": [10.5, 10.5, 31.0], "elements": "Si O Si O O O O Si Si Si O Si Si O O O O O Si O O O Si Si O O Si O O Si Si O Si O O O O O Si O O Si O O O O O Si Si O O O O Si Si O O O O O O Si Si O O O O Si O Si O O O Hf Hf O Hf Hf O Hf Hf O O O O O O O O O Hf Hf Hf O O O O O O O Hf Hf Hf Hf O O O O Hf O O O Hf O O Hf O O O O O Hf O O O O O Hf O O O O Hf O Hf Hf Hf Hf O O O O O Hf O O O O O O O Mo O O Ba O O Mo Mo O O Mo O O O O Ba O O Mo Mo O", "tags": "1111100100001101100111010101011000010011100001010010110000011100101110112221112112112111112221111212111212121111121222121121221211121111121112211111111111111111111111111111", "positions_angstrom": [[6.45, 6.716, 9.815], [9.35, 9.417, 12.573], [1.995, 4.698, 11.837], [1.857, 3.143, 11.453], [7.263, 0.366, 9.936], [4.228, 0.771, 6.111], [3.615, 0.023, 8.465], [0.155, 5.154, 9.705], [8.544, 1.323, 6.226], [1.654, 8.799, 6.731], [7.317, 7.693, 6.208], [6.32, 3.353, 6.263], [7.907, 4.289, 10.809], [7.141, 3.166, 10.006], [10.498, 6.438, 8.652], [7.025, 5.655, 10.92], [9.183, 4.568, 9.896], [3.289, 8.769, 6.562], [4.272, 9.977, 7.08], [6.577, 8.095, 10.667], [0.406, 1.009, 12.175], [1.429, 7.12, 13.123], [1.027, 1.058, 5.942], [5.735, 2.892, 9.275], [3.034, 5.487, 8.128], [5.117, 1.701, 10.168], [7.544, 6.204, 6.85], [4.375, 6.468, 14.435], [8.376, 9.32, 8.091], [6.214, 0.874, 11.046], [7.639, 2.673, 13.294], [3.107, 3.1, 7.237], [0.102, 6.146, 7.072], [7.594, 2.522, 5.678], [7.888, 10.376, 5.811], [8.676, 1.996, 14.301], [9.104, 5.886, 6.543], [1.35, 9.315, 8.272], [1.824, 1.567, 11.563], [9.78, 10.48, 10.014], [0.628, 5.462, 11.234], [2.081, 4.222, 7.772], [1.308, 1.248, 7.548], [0.946, 4.78, 6.765], [2.177, 1.953, 5.164], [10.301, 6.201, 17.532], [8.712, 1.345, 7.871], [5.549, 8.583, 11.856], [7.343, 9.203, 6.811], [6.665, 4.953, 6.27], [6.141, 8.125, 13.273], [1.139, 9.95, 5.684], [5.429, 10.161, 11.73], [3.889, 5.458, 9.503], [8.544, 0.18, 8.995], [5.803, 9.532, 7.203], [6.145, 2.661, 7.741], [0.892, 7.412, 6.422], [7.179, 6.339, 8.429], [8.237, 3.889, 12.34], [1.158, 4.005, 9.103], [10.272, 10.136, 11.526], [2.012, 0.276, 8.659], [4.918, 3.121, 5.426], [3.108, 5.439, 10.904], [10.025, 1.533, 5.582], [1.899, 0.949, 10.083], [5.814, 7.269, 14.661], [4.774, 4.133, 9.438], [3.613, 2.255, 5.937], [4.878, 6.711, 9.479], [6.582, 3.178, 14.445], [2.067, 9.687, 23.987], [9.073, 8.015, 25.118], [0.334, 5.579, 23.509], [0.306, 6.298, 21.528], [9.086, 2.713, 22.913], [9.257, 2.705, 19.051], [9.083, 4.589, 24.015], [4.014, 5.712, 19.604], [5.616, 8.072, 21.454], [7.324, 6.77, 25.246], [5.582, 7.139, 19.684], [7.344, 1.162, 22.694], [5.571, 1.623, 24.692], [7.334, 1.778, 19.13], [5.484, 1.94, 20.964], [5.866, 4.558, 19.558], [2.066, 6.66, 19.632], [3.776, 1.069, 22.68], [3.814, 0.288, 24.525], [7.315, 0.287, 24.536], [5.571, 8.024, 25.111], [3.787, 8.898, 21.75], [3.823, 3.654, 22.498], [2.408, 3.245, 16.895], [0.315, 1.306, 18.827], [3.826, 9.21, 25.828], [7.33, 9.043, 21.864], [9.074, 1.619, 24.708], [0.365, 0.326, 20.746], [2.094, 2.456, 18.77], [3.772, 0.302, 20.749], [3.834, 5.582, 23.508], [2.054, 1.827, 20.857], [2.073, 1.623, 24.69], [5.603, 9.944, 20.32], [2.062, 7.117, 23.311], [7.327, 5.964, 19.501], [9.204, 1.956, 20.946], [8.71, 2.92, 17.012], [7.568, 6.147, 17.514], [2.078, 2.662, 22.868], [5.584, 4.596, 24.005], [9.066, 7.178, 19.683], [0.313, 0.285, 24.535], [5.564, 7.116, 23.305], [3.823, 6.768, 25.248], [5.894, 2.804, 17.041], [0.319, 9.205, 25.836], [3.516, 3.801, 19.373], [7.326, 0.461, 20.771], [7.313, 9.208, 25.836], [2.065, 9.764, 20.198], [2.083, 4.593, 24.006], [0.324, 6.765, 25.254], [7.334, 3.684, 22.481], [7.339, 5.58, 23.507], [0.34, 3.66, 22.493], [0.356, 8.929, 21.768], [2.479, 8.318, 16.405], [5.572, 9.688, 23.976], [5.386, 2.657, 19.054], [9.05, 9.954, 20.307], [0.142, 5.773, 19.491], [9.049, 8.068, 21.459], [5.579, 2.717, 22.91], [2.07, 8.019, 25.116], [0.642, 3.859, 19.13], [7.325, 6.422, 21.569], [0.351, 1.075, 22.691], [9.076, 7.112, 23.31], [9.067, 9.683, 23.99], [2.055, 7.876, 21.333], [2.567, 9.389, 13.851], [6.916, 1.672, 12.248], [4.045, 6.204, 17.637], [7.182, 6.518, 14.907], [3.822, 6.284, 21.551], [3.834, 1.279, 18.878], [3.547, 2.793, 14.568], [2.337, 8.391, 12.479], [2.277, 4.742, 13.382], [0.635, 3.306, 14.93], [8.908, 6.894, 13.006], [9.288, 8.036, 15.633], [4.004, 8.014, 11.735], [7.312, 2.332, 16.031], [8.952, 6.441, 16.32], [9.389, 5.307, 15.102], [2.202, 5.729, 15.757], [3.327, 0.984, 14.406], [3.013, 1.018, 12.502], [8.811, 4.567, 19.665], [5.2, 8.093, 15.957], [4.795, 0.306, 14.871], [10.017, 0.028, 15.105], [2.076, 0.719, 15.579], [1.153, 9.158, 11.309], [3.576, 7.067, 16.15], [2.151, 3.97, 15.223], [7.385, 0.637, 16.154]]}, "structure_after_r2SCAN": {"cell_angstrom": [10.5, 10.5, 31.0], "elements": "Si O Si O O O O Si Si Si O Si Si O O O O O Si O O O Si Si O O Si O O Si Si O Si O O O O O Si O O Si O O O O O Si Si O O O O Si Si O O O O O O Si Si O O O O Si O Si O O O Hf Hf O Hf Hf O Hf Hf O O O O O O O O O Hf Hf Hf O O O O O O O Hf Hf Hf Hf O O O O Hf O O O Hf O O Hf O O O O O Hf O O O O O Hf O O O O Hf O Hf Hf Hf Hf O O O O O Hf O O O O O O O Mo O O Ba O O Mo Mo O O Mo O O O O Ba O O Mo Mo O", "tags": "1111100100001101100111010101011000010011100001010010110000011100101110112221112112112111112221111212111212121111121222121121221211121111121112211111111111111111111111111111", "positions_angstrom": [[6.439, 6.739, 9.803], [9.39, 9.376, 12.498], [2.02, 4.746, 11.842], [1.469, 3.256, 11.505], [7.295, 0.397, 9.973], [4.228, 0.771, 6.111], [3.615, 0.023, 8.465], [0.219, 5.228, 9.751], [8.544, 1.323, 6.226], [1.654, 8.799, 6.731], [7.317, 7.693, 6.208], [6.32, 3.353, 6.263], [7.919, 4.344, 10.87], [7.267, 3.209, 9.973], [10.498, 6.438, 8.652], [6.984, 5.676, 10.915], [9.271, 4.677, 10.103], [3.289, 8.769, 6.562], [4.272, 9.977, 7.08], [6.584, 8.133, 10.614], [0.493, 0.918, 12.176], [1.494, 7.339, 13.316], [1.027, 1.058, 5.942], [5.838, 2.935, 9.284], [3.034, 5.487, 8.128], [5.185, 1.79, 10.203], [7.544, 6.204, 6.85], [4.463, 6.49, 14.534], [8.376, 9.32, 8.091], [6.238, 0.908, 11.087], [7.618, 2.72, 13.373], [3.107, 3.1, 7.237], [0.102, 6.146, 7.072], [7.594, 2.522, 5.678], [7.888, 10.376, 5.811], [8.709, 2.102, 14.346], [9.104, 5.886, 6.543], [1.35, 9.315, 8.272], [1.779, 1.694, 11.53], [9.819, 10.501, 9.974], [0.813, 5.716, 11.19], [2.081, 4.222, 7.772], [1.308, 1.248, 7.548], [0.946, 4.78, 6.765], [2.177, 1.953, 5.164], [10.352, 6.763, 17.66], [8.712, 1.345, 7.871], [5.567, 8.594, 11.82], [7.343, 9.203, 6.811], [6.665, 4.953, 6.27], [6.173, 8.132, 13.224], [1.139, 9.95, 5.684], [5.41, 10.176, 11.692], [3.944, 5.45, 9.467], [8.544, 0.18, 8.995], [5.803, 9.532, 7.203], [6.145, 2.661, 7.741], [0.892, 7.412, 6.422], [7.179, 6.339, 8.429], [8.177, 3.947, 12.408], [1.157, 4.04, 9.108], [10.331, 10.084, 11.467], [2.012, 0.276, 8.659], [4.918, 3.121, 5.426], [3.238, 5.238, 10.883], [10.025, 1.533, 5.582], [1.931, 1.05, 10.054], [5.847, 7.374, 14.67], [4.94, 4.224, 9.314], [3.613, 2.255, 5.937], [4.865, 6.755, 9.451], [6.591, 3.279, 14.514], [2.085, 10.227, 24.124], [9.091, 8.556, 25.254], [0.352, 6.119, 23.646], [0.308, 6.831, 21.659], [9.106, 3.255, 23.058], [9.272, 3.211, 19.171], [9.101, 5.13, 24.152], [4.027, 6.262, 19.706], [5.63, 8.598, 21.578], [7.342, 7.311, 25.382], [5.596, 7.672, 19.788], [7.359, 1.706, 22.834], [5.59, 2.164, 24.829], [7.356, 2.3, 19.287], [5.5, 2.488, 21.096], [5.879, 5.093, 19.595], [2.074, 7.196, 19.784], [3.802, 1.619, 22.822], [3.832, 0.828, 24.661], [7.334, 0.828, 24.673], [5.589, 8.564, 25.248], [3.805, 9.433, 21.898], [3.841, 4.2, 22.637], [2.37, 3.485, 16.942], [0.333, 1.827, 18.994], [3.844, 9.75, 25.964], [7.344, 9.571, 22.011], [9.092, 2.16, 24.845], [0.376, 0.862, 20.904], [2.106, 2.974, 18.94], [3.796, 0.838, 20.903], [3.852, 6.123, 23.645], [2.075, 2.374, 21.006], [2.091, 2.164, 24.827], [5.62, 10.477, 20.475], [2.08, 7.657, 23.448], [7.347, 6.494, 19.624], [9.226, 2.497, 21.08], [8.727, 3.264, 17.102], [7.606, 6.666, 17.631], [2.096, 3.21, 23.022], [5.602, 5.136, 24.142], [9.084, 7.704, 19.814], [0.331, 0.826, 24.672], [5.582, 7.656, 23.442], [3.842, 7.309, 25.385], [5.927, 3.11, 17.147], [0.337, 9.746, 25.973], [3.53, 4.352, 19.428], [7.345, 0.991, 20.923], [7.331, 9.749, 25.973], [2.083, 10.306, 20.352], [2.101, 5.134, 24.143], [0.342, 7.305, 25.391], [7.352, 4.229, 22.618], [7.357, 6.12, 23.644], [0.36, 4.206, 22.633], [0.373, 9.466, 21.92], [2.396, 8.587, 16.082], [5.591, 10.229, 24.112], [5.412, 3.173, 19.182], [9.067, 10.484, 20.463], [0.159, 6.3, 19.628], [9.068, 8.6, 21.593], [5.597, 3.26, 23.058], [2.088, 8.559, 25.253], [0.657, 4.394, 19.217], [7.336, 6.948, 21.685], [0.364, 1.626, 22.835], [9.095, 7.653, 23.446], [9.085, 10.223, 24.127], [2.072, 8.418, 21.472], [2.767, 9.692, 13.508], [6.908, 1.7, 12.313], [3.92, 6.778, 17.735], [7.23, 6.707, 15.009], [3.857, 6.812, 21.668], [3.853, 1.809, 19.038], [3.689, 3.046, 14.696], [2.395, 8.448, 12.407], [2.378, 4.856, 13.359], [0.701, 3.52, 14.894], [8.989, 6.9, 13.121], [9.309, 8.306, 15.549], [4.048, 7.954, 11.69], [7.337, 2.587, 16.169], [9.002, 6.814, 16.444], [9.451, 5.544, 15.371], [2.241, 5.931, 15.758], [3.466, 1.275, 14.3], [3.101, 1.476, 12.427], [8.823, 5.086, 19.749], [5.152, 8.357, 15.804], [4.937, 0.544, 14.682], [10.135, 0.195, 15.057], [2.203, 0.876, 15.405], [1.198, 9.118, 11.182], [3.548, 7.353, 16.1], [2.209, 4.169, 15.257], [7.447, 0.908, 16.367]]}, "run_times": ["melt and quench of 2 cells with the learned potential PET-MAD, 64 runs (172 atoms): 2,215 to 5,011 s each on 4 vCPUs (AMD EPYC, Intel Xeon).", "r²SCAN relaxation, 128 runs (172 atoms): 112 to 2,247 s each on 16 vCPUs (AMD EPYC, Intel Xeon).", "HSE06 single point, 4 runs (172 atoms): 556 to 752 s each on 16 vCPUs (AMD EPYC, Intel Xeon)."]}